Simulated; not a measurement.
{"formula": "US4I", "space_group": "P-1", "property": "magnetic ground state among collinear orders", "method": {"name": "r²SCAN+rVV10", "program": "dft", "known_error": "On compounds of Ce, Yb and the actinides in our tests, it told rightly whether a magnet has a net moment or is an antiferromagnet in 29 of 41, and gave moments to 30 of 43 that have no magnetic order. Its competing phases and elements may have used any of our builds. Put on one zero, their energies agreed within 0.13 meV per atom in nine of ten, but about one magnetic run in fifty ended in another state."}, "notes": ["The moments are spins alone, and a site's is that within a sphere whose radius is about 0.4 of its atom's shortest bond.", "A label such as S2 counts that element's sites, in the structure's order.", "The values with spin–orbit coupling rest on a further run, with no atom moved and the spins started along c. All the others leave it out. A small change in an actinide's spin doesn't show that the coupling matters little.", "The polarisation is averaged over about 0.1 eV.", "A partly filled 5f shell has several states in r²SCAN, and a calculation can end in one that is up to 0.1 eV per atom above the lowest, with another gap and another ranking of the magnetic orders. An order of the 5f electrons can distort a crystal far more here than it really does: in our tests it strained a cubic one by 3.5%.", "The moments on uranium are the spins alone, without the orbital moment, which opposes the spin and is usually as large or larger. The real moments on uranium, and their order, may be quite different, or they may vanish.", "r²SCAN+rVV10 can give a metal moments that are too large, or that the real one lacks, and can choose the wrong order."], "caution": "Some of these results are doubtful; see the notes after them.", "values": {"magnetic_order": "ferromagnetic", "kind_of_order_is_decided_in_this_method": false, "net_moment_μB_per_formula_unit": 1.04, "magnetisation_T": 0.077, "site_moments_μB": {"U": 1.32, "S2": -0.06, "S1": -0.06, "I": -0.08}, "spin_polarisation_at_fermi_level_percent": 66, "with_spin_orbit": {"sizes_of_spin_moments_μB": {"U": 1.18}, "net_spin_moment_μB_per_formula_unit": 0.98}, "without_it_on_the_same_k_points": {"sizes_of_spin_moments_μB": {"U": 1.33}, "net_spin_moment_μB_per_formula_unit": 1.06}, "list_of_orders_from_another_structure_or_filling": [{"order": "spins opposed in none of the U–U pairs at 3.75 Å, all at 6.72 Å and half at 7.38 Å", "energy_meV_per_magnetic_atom": -2.2}, {"order": "spins opposed in none of the U–U pairs at 3.75 Å, none at 6.72 Å and all at 7.38 Å", "energy_meV_per_magnetic_atom": -2.1}, {"order": "spins opposed in all of the U–U pairs at 3.75 Å, none at 6.72 Å and half at 7.38 Å", "energy_meV_per_magnetic_atom": -1.5}, {"order": "spins opposed in all of the U–U pairs at 3.75 Å, all at 6.72 Å and half at 7.38 Å", "energy_meV_per_magnetic_atom": -0.7}, {"order": "parallel spins", "energy_meV_per_magnetic_atom": 0}]}, "structure": {"cell": {"a": 3.763, "b": 6.662, "c": 6.909, "alpha": 71.02, "beta": 75.01, "gamma": 89.66}, "sites": [["U", "1a", 0, 0, 0], ["S", "2i", 0.3554, 0.0691, 0.2708], ["S", "2i", 0.3828, 0.7568, 0.2871], ["I", "1c", 0, 0.5, 0]], "relaxed_in": "r²SCAN+rVV10", "starting_structure": "a calculated one from the Alexandria database"}, "ground_state": {"method": "r²SCAN+rVV10", "program": "dft", "energy_above_hull_meV_per_atom": 27}, "notes_on_the_results": {"notes": ["By their coarse meshes of k-points, the list's energies can be several meV off.", "The runs in the list of orders had another structure, spin state or filling of the orbitals than the ground state, so their energies don't measure the coupling of its spins.", "The crystal's relaxation began in space group C2/c with 12 atoms in the primitive cell, and didn't keep that symmetry.", "The magnetic order is undecided, since an order that lay near or below parallel spins in rougher runs has no final run on this structure. The values are for the lowest that has one. The pairs that I bridges at over 140° are U–I–U at 6.66 Å (180°).", "This is the lowest state found from 15 collinear starts. The list's distances and energies, per U, are from rougher runs with fewer k-points, on the structure to which parallel spins first relaxed. With the two compared states relaxed and with the full k-points, the best other state (spins opposed in all of the pairs at 3.75 Å, none at 6.72 Å and half at 7.38 Å) lies 8.4 meV per U higher. The list leaves out further states, from +0.1 up.", "Parallel spins gain 34 meV per U by a distortion that changes the crystal's symmetry, to which an opposed order led. Much of that gain may come from another filling of the f orbitals, and not from the atoms' moves.", "Another order, which lay 2.2 meV per U below parallel spins in the rougher runs, has no final run on this state's structure. So their lead may be smaller.", "It isn't a half-metal: the minority spin has a gap of 0.57 eV, but the Fermi level lies 0.14 eV below it. r²SCAN puts the filled 5f levels of uranium too high and the empty ones too low, which can close a gap, and then makes its magnetic order and spin polarisation unreliable.", "The ground state's bands, in r²SCAN+rVV10, touch or overlap only slightly, and that functional can close a real gap."]}}